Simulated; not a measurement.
{"formula": "La2WO6", "space_group": "P2_12_12_1", "property": "large polarons", "method": {"name": "r²SCAN, by Fröhlich's model and Feynman's solution of it, from the band masses, the Born charges and the vibrations at Γ", "program": "dft", "known_error": "In our tests on six simple semiconductors and halides, the electrons' coupling lay within 20% of the value that follows from measurements in five (listed by Devreese, arXiv:cond-mat/0004497) and was half of it in CuCl (whose measured phonon we took from memory), and holes, edges of d or f bands and compounds of Pb, Bi or Po weren't tested."}, "notes": ["Spin–orbit coupling is left out. Where an edge is made of the levels of W, other than s levels, it can change that carrier's mass severalfold, and the other values change with the mass.", "Masses are in electron masses, at the polar phonons' energy from each band edge, and α is the Fröhlich coupling. The model leaves out short-range forces, which can trap a carrier whatever its α.", "Here k is in the reciprocal vectors of the cell that is given.", "The remaining notes are on the crystal's structure and ground state.", "In a wide-gap oxide of Ti, V, Nb, Ta, Mo or W, the gap in r²SCAN is typically 0 to 15% below the measured edge of absorption, by our tests."], "caution": "Some of these results are doubtful; see the notes after them.", "values": {"electron_frohlich_coupling": null, "electron_polaron_binding_meV": null, "electron_polaron_mass_m_e": null, "hole_frohlich_coupling": 9.06, "hole_polaron_binding_meV": null, "hole_polaron_mass_m_e": null, "mean_longitudinal_polar_phonon_meV": 61}, "structure": {"cell": {"a": 7.517, "b": 10.39, "c": 12.809}, "sites": [["La", "4a", 0.02, 0.2229, 0.4131], ["La", "4a", 0.0676, 0.0844, 0.9154], ["La", "4a", 0.2367, 0.0476, 0.1739], ["La", "4a", 0.2387, 0.5544, 0.3657], ["W", "4a", 0.0353, 0.3778, 0.1308], ["W", "4a", 0.051, 0.7287, 0.819], ["O", "4a", 0.0011, 0.2928, 0.8162], ["O", "4a", 0.0227, 0.5576, 0.7701], ["O", "4a", 0.0256, 0.2033, 0.081], ["O", "4a", 0.0286, 0.9433, 0.0704], ["O", "4a", 0.0496, 0.5451, 0.2069], ["O", "4a", 0.0986, 0.9474, 0.4814], ["O", "4a", 0.1514, 0.2485, 0.6107], ["O", "4a", 0.1746, 0.6571, 0.9351], ["O", "4a", 0.1747, 0.3042, 0.2485], ["O", "4a", 0.1768, 0.8821, 0.8505], ["O", "4a", 0.1788, 0.8518, 0.2943], ["O", "4a", 0.2509, 0.5897, 0.5556]], "relaxed_in": "r²SCAN", "starting_structure": "a calculated one from the Materials Project"}, "ground_state": {"method": "r²SCAN", "program": "dft", "energy_above_hull_meV_per_atom": 7, "magnetic_order": "none"}, "notes_on_the_results": {"notes": ["ε∞ is 4.71 and ε₀ is 35.1, and 1/ε∞ − 1/ε₀, as a mean over directions, is 0.183. The longitudinal polar modes that screen most lie between 25 and 94 meV. One mean stands for them only roughly.", "Electrons, at a point near k = (0, 0, 0.33): their bands are flat in some direction, so they have no mass, and the model doesn't apply.", "Holes, at a point near k = (0.3, 0, 0): the conductivity mass is 7.3, and α uses ⟨√m⟩² = 11, over 2 bands. Summed over the polar modes, α is 9.06, and with a mean phonon of 62 meV the length √(ħ/2mω) is 2.4 Å. The polaron is bound by 720 meV, and its mass is 2900. With the band's anisotropy, the coupling is taken to add to the polaron's mass as α = 12.88 would in a round band. The bands' mixing, which is left out, would make the polaron heavier. By direction and band, the masses run from about 2.9 to 100 or more, so one mass stands for them only roughly. The polaron's binding and mass count as no value, since so strongly coupled a carrier may well trap itself and hop, which a large polaron's model doesn't describe.", "The remaining notes are on the crystal's structure and ground state.", "The crystal lies 7 meV per atom above another structure of this formula, one from the Materials Project in space group P2_12_12_1 too but with its atoms arranged differently."]}, "run_times": {"this_property": ["r²SCAN DFPT Γ-point phonons, permittivity and Born charges with their ground state (72 atoms, 12 k-points, further k-points of its own for the field's response): 10 min on 16 vCPUs (AMD EPYC).", "r²SCAN single point with band energies, 4 runs (72 atoms, 12 k-points): from 46 s (bands at 7 k-points) to 4.9 min (bands at 105 k-points) on 16 vCPUs (Intel Xeon), summing to 11 min.", "Together these used 5.5 vCPU-hours."]}}